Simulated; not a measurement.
{"formula": "RbAgNpBr6", "space_group": "P-31c", "property": "relaxed structure and formation energy", "method": {"name": "r²SCAN+U (U = 1 eV on Np)", "program": "dft", "known_error": "On 18 oxides and halides of Np and Pu in our tests, each left out of the fit of its elements' energies, it missed measured formation enthalpies by 0.04 eV per atom on average, but, partly against estimated enthalpies, it put some halides 0.05 to 0.27 too low."}, "notes": ["A learned potential took the relaxation's first steps, and DFT finished it. No distortion of lower symmetry was looked for, except any that an order of spins or orbitals brings, so the crystal may be unstable against one.", "The values with spin–orbit coupling rest on a further run, with no atom moved and the spins started along c. All the others leave it out.", "The hull is built from a list of measured and predicted phases of these elements, in the same method. Most of those were relaxed by a learned potential and then loosely by DFT, which in a few left the potential's cell as it was.", "The energies of the metals with a U, and of O₂, F₂ and Cl₂, each have a shift that is fitted to measured formation enthalpies.", "In our tests on halides, partly against estimated enthalpies, the method favoured trivalent Np too much, by up to 0.25 eV per atom, which bears on the energy above the hull.", "The formation energy is relative to bcc Rb, fcc Ag, Np's fitted energy and solid Br₂.", "Our list of phases has no other structure of this formula, so none was compared.", "The moments on neptunium are the spins alone, without the orbital moment, which opposes the spin and is usually as large or larger. The real moments on neptunium, and their order, may be quite different, or they may vanish.", "Neptunium has no stable isotope, so this crystal is radioactive.", "The formation energy isn't corrected for spin–orbit coupling.", "In our tests on NpO₂ and PuO₂, the gap in r²SCAN+U was 0.9 to 1.4 eV too narrow (against the measured gaps in McCleskey et al., J. Appl. Phys. 113, 013515, 2013).", "r²SCAN+U can choose the wrong magnetic order, or give one to a crystal that really has none."], "caution": "Some of these results are doubtful; see the notes after them.", "values": {"formation_energy_eV_per_atom": -1.471, "energy_above_hull_meV_per_atom": 15, "band_gap_eV": 1.33, "gap_is_direct": true, "least_direct_gap_eV": 1.33, "density_g_per_cm3": 4.3, "volume_Å3_per_atom": 39.08, "magnetic_order": "ferromagnetic", "kind_of_order_is_decided_in_this_method": false, "net_moment_μB_per_formula_unit": 3.0, "band_gap_with_spin_orbit_eV": 1.31, "dimensions_of_bonding": 3, "is_polar": false, "nearest_neighbours_Å": {"Np–Br": 2.78, "Ag–Br": 2.89, "Rb–Br": 3.44}, "neighbours": {"Rb": "6 Br at 3.44 Å [RbBr₆ octahedron, angles 81 to 99°]", "Ag": "6 Br at 2.89 Å [AgBr₆ octahedron, angles 84 to 94°]", "Np": "6 Br at 2.78 Å [NpBr₆ octahedron, angles 87 to 94°]", "Br": "1 Np at 2.78 Å, 1 Ag at 2.89 Å and 1 Rb at 3.44 Å"}, "lowest_mixture_of_other_formulas": [{"formula": "Ag2NpBr6", "space_group": "R-3", "share_of_atoms": 0.5, "formation_energy_eV_per_atom": -1.106, "structure_is_from": "Alexandria"}, {"formula": "Rb2NpBr6", "space_group": "P4/mnc", "share_of_atoms": 0.5, "formation_energy_eV_per_atom": -1.866, "structure_is_by_analogy": true}], "energy_above_that_mixture_meV_per_atom": 15}, "structure": {"cell": {"a": 7.211, "c": 15.622}, "sites": [["Rb", "2b", 0, 0, 0], ["Ag", "2c", "1/3", "2/3", 0.25], ["Np", "2d", "2/3", "1/3", 0.25], ["Br", "12i", 0.0113, 0.3635, 0.6459]], "relaxed_in": "r²SCAN+U (U = 1 eV on Np)", "before_relaxation": {"source": "a calculated one from the Alexandria database", "space_group": "P-31c", "cell": {"a": 7.335, "c": 15.476}, "sites": [["Rb", "2b", 0, 0, 0], ["Ag", "2c", "1/3", "2/3", 0.25], ["Np", "2d", "2/3", "1/3", 0.25], ["Br", "12i", 0.0134, 0.3725, 0.6442]]}}, "notes_on_the_results": {"notes": ["Through its 6 Br, Ag shares edges with 3 Np. Through its 6 Br, Np shares edges with 3 Ag. That count leaves out Rb.", "The magnetic order is undecided, since the lowest states are too close to rank with confidence. The spins lie 7.2 Å or more apart and hardly couple, so they would be paramagnetic at all but the lowest temperatures.", "Occupations of the f shells' natural orbitals, out of 1 for each spin, with U = 1 eV on Np: Np, majority 1.00 × 3, 0.17 × 2, 0.16, 0.00 and minority 0.09 × 3, 0.03 × 2, 0.02, 0.00. These 5f orbitals are found without spin–orbit coupling, which would mix them, so the real states are combinations of them.", "The electrons with a U may settle in several states, and this is the lowest that a search found in this cell.", "The band gap is direct, at Γ. Both edges of the gap belong to the majority spin."]}, "run_times": {"relaxation_and_ground_state": ["The learned potential PET-OMat, first guess at the structure, which DFT may not use (18 atoms): 6 s on 4 vCPUs (AMD EPYC).", "r²SCAN+U single point, 7 runs (18 atoms): from 32 s (12 k-points, spin-polarised, light settings) to 2.0 min (32 k-points, spin-polarised) on 4 vCPUs (Intel Xeon), summing to 9.0 min.", "r²SCAN+U single point, 4 runs (36 atoms, 16 k-points, spin-polarised, light settings): 24 to 76 s each on 16 vCPUs, summing to 2.9 min.", "r²SCAN+U search for the lowest filling of the orbitals, 2 runs (18 atoms, 4 k-points, spin-polarised, light settings): 26 to 27 s each on 4 vCPUs (Intel Xeon).", "r²SCAN+U relaxation, 3 runs (18 atoms, spin-polarised): from 76 s (32 k-points, 9 steps) to 98 s (75 k-points, 2 steps) on 16 vCPUs, summing to 4.5 min.", "r²SCAN+U single point with band energies, 3 runs (18 atoms, spin-polarised): from 28 s (12 k-points, bands at 12 k-points) to 48 s (75 k-points, bands at 29 k-points) on 16 vCPUs (Intel Xeon), summing to 1.9 min.", "r²SCAN+U+SOC single point with band energies (18 atoms, 12 k-points, bands at 12 k-points): 70 s on 16 vCPUs (AMD EPYC).", "Together these used 3.5 vCPU-hours."]}}